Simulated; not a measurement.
{"film": "amorphous In–Zn oxide (In:Zn = 1:5)", "defect": "two added H, from a split H₂", "method": "Plane-wave PAW DFT in VASP 6.6.1, with the potentials In_d, Ga_d_GW, Zn, O and H, at 450 eV, in a periodic amorphous cell of about 72 metal atoms, made self-consistent at the one k-point (¼, ¼, ¼). Each run begins with a rough one in PBEsol, which in a charged cell gives a BRMIX warning, as it starts from neutral atoms. Every run is a single point at a structure that r²SCAN relaxed in our DFT code, in a cell that a learned potential had quenched. A defect's structure is a minimum from a search about one site. It needn't be the lowest there, nor its charge the stable one. The cell has one defect for about 100 O, and a uniform background cancels any charge. Its O are matched to the perfect film's by the least movement, which also names any vacant site, and a distance from the defect is from the nearest of that site and its H. r²SCAN and LAK are meta-GGAs, and HSE06 is a screened hybrid. A quadrupole coupling, as NMR sees it, is C_Q = eQV_zz/h, where V_zz is the largest principal value in size of the electric field gradient at the nucleus, with the atoms at rest and no spin. η is that tensor's asymmetry, from 0 to 1, and near 1 the sign of C_Q means little. Q is 2.85783 for ²H, −25.58 for ¹⁷O, 772 for ¹¹⁵In, 107 for ⁷¹Ga and 122 for ⁶⁷Zn, in mb (Pyykkö, Mol. Phys. 116, 1328, 2018), the last good to 8%. The cores are frozen, so their polarisation is left out. The atoms described are any H, any hydroxyl's O, the nearest metal to any H on metal and, where electrons are trapped, the nearby metal or pair of metals whose spheres gain most s electrons in r²SCAN. Beside an H, those must also match the metals that hold the electrons in our DFT code. If that leaves no O or no metal, the most changed one is added, which is that within 4 Å whose 1s level the defect moves most, up or down. In, Ga and Zn count as bonded to O within 2.65, 2.35 and 2.5 Å, and to H within 2.45, 2.2 and 2.25, and H to O within 1.3.", "film's_making": "The film is modelled by 6 cubic, periodic and stoichiometric cells of 150 atoms, with no surface and no hydrogen of their own. A learned potential cooled each from a melt, at 30 K/ps from 1,900 to 700 K, at no pressure. Most compositions were cooled more slowly, but those like this one then tend to crystallise. 2 more of this film's cells were dropped for beginning to crystallise. r²SCAN relaxed the cells to zero pressure, though a cube keeps a shear stress of about 1 GPa, and aged them: it put a vacancy (neutral, and +2) or a proton at each O, or a hydride beside each metal atom, relaxed, undid that and relaxed again, and kept any form that was over 0.04 eV lower with no O–O or metal–metal bond. A wider search can still find lower ones. A sputtered or ALD film isn't made so, and its structure may differ.", "known_errors": "Against PySCF's r²SCAN with all electrons in 11 small molecules, the gradients at In, Ga and Zn were on average 10 to 12% too small with the usual potentials, and 2 to 4% with semicore ones, which free the next s and p shells. With either they were about 4% too small at O, and 3% too large at H. In four cells of amorphous InGaZnO₄, semicore potentials raised In's by 10%, Ga's by 9% and Zn's by 4%. No value here is corrected for that. In five defects' cells with the usual potentials, a cutoff of 600 eV or four k-points moved an element's in r²SCAN by under 1% on average. No larger cell was tried, and no second code has repeated a film.", "lab_check": "Against seven measured couplings of Zn, Ga and O in crystalline oxides and hydroxides, r²SCAN's median miss was 20%, which misses our bar of 15%, LAK's 20% and HSE06's 18%. r²SCAN's were 20 to 26% too small at three Ga, 43% at the one Zn, and up to 17% too large at three O. With semicore potentials, which we tried afterwards, its median miss was 18%. We found none at In or H, or in a film.", "series": "Quadrupole couplings: split H₂ molecules in amorphous In–Zn oxide (In:Zn = 1:5)", "cell": {"name": "cell 6, site 131", "atoms_with_no_defect": "In12 Zn60 O78", "side_Å": 12.22, "film's_density_g/cm³": 5.92}, "charge": "0", "hydrogen_is": "one H on metal and a hydroxyl", "atoms_within_4_Å_of_the_defect_or_described_below,_by_their_numbers_in_this_cell,_xyz_in_Å": "H 150: 0.00 0.00 0.00; H 151: -0.10 1.48 0.39; O 131: -0.10 2.45 0.22; Zn 27: -1.09 -0.87 -0.95; Zn 36: 0.97 -0.90 1.10; Zn 70: -1.48 2.39 -1.24; Zn 69: 1.82 2.89 0.34; Zn 26: -1.56 3.39 1.34; O 130: -0.52 -1.99 1.75; O 147: 2.20 -1.61 -0.26; O 79: -2.15 0.60 -1.73; O 135: 1.58 2.66 2.39; Zn 22: -0.03 1.83 3.25; O 138: -2.86 2.54 0.21; O 127: -0.27 -1.58 -2.56; O 99: -1.13 0.21 3.01; Zn 59: 1.63 -1.67 -2.06; O 115: -2.72 -1.53 -0.05; O 125: 2.49 -0.26 2.12; Zn 16: -2.42 -1.28 1.89; O 78: 0.69 2.92 -2.51; O 124: 3.21 1.84 -0.59; Zn 25: 3.50 -0.08 -0.55; O 74: 2.05 0.14 -2.93; O 107: -1.81 2.90 3.20; In 2: -3.80 0.54 -0.42; Zn 55: -0.28 -1.53 3.63; Zn 43: 0.40 -0.16 -3.93", "nuclei": [{"nucleus": "²H of atom 150", "is": "an H on metal", "neighbours_(and_how_many_O_each_metal_has)": "Zn at 1.69 Å (3 O), Zn at 1.72 Å (3 O); nearest O at 2.46 and 2.69 Å; H at 1.53 Å", "C_Q_MHz": {"r²SCAN": -0.046, "LAK": -0.047, "HSE06": -0.048}, "η": {"r²SCAN": 0.92, "LAK": 0.94, "HSE06": 0.93}}, {"nucleus": "²H of atom 151", "is": "a hydroxyl's H", "neighbours_(and_how_many_O_each_metal_has)": "nearest O at 0.982 and 2.87 Å; its O has Zn at 1.98 Å (4 O), Zn at 2.01 Å (4 O), Zn at 2.07 Å (4 O); H at 1.53 Å", "C_Q_MHz": {"r²SCAN": 0.248, "LAK": 0.247, "HSE06": 0.25}, "η": {"r²SCAN": 0.06, "LAK": 0.06, "HSE06": 0.06}}, {"nucleus": "¹⁷O of atom 131", "is": "a hydroxyl's O", "neighbours_(and_how_many_O_each_metal_has)": "Zn at 1.98 Å (4 O), Zn at 2.01 Å (4 O), Zn at 2.07 Å (4 O); H at 0.982 Å", "from_the_defect_Å": 0.98, "in_the_perfect_film": "Zn at 1.88 Å (4 O), Zn at 1.90 Å (4 O), Zn at 1.94 Å (4 O)", "moved_from_there_Å": 0.23, "in_the_perfect_film_in_r²SCAN": {"C_Q_MHz": -2.72, "η": 0.94}, "C_Q_MHz": {"r²SCAN": -5.19, "LAK": -5.49, "HSE06": -5.25}, "η": {"r²SCAN": 0.62, "LAK": 0.55, "HSE06": 0.62}}, {"nucleus": "⁶⁷Zn of atom 27", "is": "the nearest metal to an H on metal", "neighbours": "O at 1.94, 1.97 and 1.97 Å; H at 1.69 Å; nearest metal Zn at 2.90 Å", "from_the_defect_Å": 1.69, "in_the_perfect_film": "O at 1.96, 2.00, 2.00 and 2.04 Å; nearest metal Zn at 2.98 Å", "moved_from_there_Å": 0.42, "in_the_perfect_film_in_r²SCAN": {"C_Q_MHz": 30.5, "η": 0.41}, "C_Q_MHz": {"r²SCAN": -11.5, "LAK": -11.5, "HSE06": -11.7}, "η": {"r²SCAN": 0.63, "LAK": 0.7, "HSE06": 0.7}}], "other_atoms_within_4_Å": {"columns": "the atom (and its neighbours), its distance from the defect in Å, C_Q in MHz in the perfect film in r²SCAN, the same here in r²SCAN, LAK and HSE06, and η here in r²SCAN", "rows": ["Zn 36 (3 O and 1 H, was 3 O) 1.72 50.7 20.9 21.2 21.3 0.86", "Zn 70 (4 O) 2.32 -25.0 -15.9 -16.2 -16.3 0.12", "Zn 69 (4 O) 2.39 -23.2 19.2 19.5 19.5 0.13", "Zn 26 (4 O) 2.59 -12.3 23.4 23.9 24.1 0.70", "O 130 (Zn4) 2.69 3.12 2.62 2.54 2.64 0.81", "O 147 (Zn4) 2.74 -1.88 2.13 2.14 2.14 0.85", "O 79 (InZn3) 2.82 1.02 1.50 1.46 1.55 0.61", "O 135 (InZn3) 2.87 2.28 2.19 2.12 2.24 0.85", "Zn 22 (4 O) 2.89 15.2 16.5 16.8 16.9 0.74", "O 138 (InZn3) 2.97 3.53 -2.34 -2.21 -2.47 0.80", "O 127 (Zn4) 3.02 3.69 2.89 2.79 2.96 0.45", "O 99 (InZn3) 3.09 5.01 4.48 4.27 4.62 0.59", "Zn 59 (4 O) 3.11 19.5 21.2 21.6 21.6 0.56", "O 115 (In2Zn2) 3.12 -2.45 2.56 2.49 2.63 0.82", "O 125 (In2Zn) 3.28 4.84 4.70 4.44 4.91 0.36", "Zn 16 (5 O) 3.33 -19.8 25.8 26.3 25.9 0.41", "O 78 (In2Zn) 3.34 3.42 -3.67 -3.48 3.80 0.99", "O 124 (InZn3) 3.47 -2.93 -2.73 -2.62 -2.77 0.12", "Zn 25 (4 O) 3.54 16.5 -15.7 -16.1 -16.3 0.87", "O 74 (InZn3) 3.58 -2.71 -2.54 -2.34 -2.70 0.33", "O 107 (InZn3) 3.59 2.27 2.03 1.86 2.13 0.66", "In 2 (6 O) 3.86 156 146 145 153 0.78", "Zn 55 (4 O, was 3 O) 3.94 44.6 31.8 32.5 32.1 0.45", "Zn 43 (4 O) 3.95 -27.1 -25.6 -25.9 -26.6 0.78"]}, "run_times": ["r²SCAN ground state, with core levels and field gradients, in VASP, 2 runs (150 to 152 atoms): 448 to 516 s each on 16 vCPUs (AMD EPYC).", "LAK ground state, with core levels and field gradients, in VASP (152 atoms): 546 s on 16 vCPUs (AMD EPYC).", "HSE06 ground state, with core levels and field gradients, in VASP (152 atoms): 3,074 s on 16 vCPUs (AMD EPYC)."]}